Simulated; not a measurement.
{"formula": "BaMgAl", "space_group": "C2/m", "property": "plasma frequency and Fermi velocity", "method": {"name": "r²SCAN", "program": "The DFT code and BoltzTraP2 26.3.1", "known_error": "In our tests on 28 metals, its plasma frequencies missed the measured ones by 13% in the median and were mostly too high, most of all in the magnets Fe and FeSn, at 1.7 and 2.6 times the measured."}, "notes": ["BoltzTraP2 interpolated the bands from 858 irreducible k-points. The sums over the Fermi surface are at 300 K, without spin–orbit coupling. The plasma frequency is Drude's, unscreened. All electrons are taken to have one mean free path λ, which isn't calculated. Correlations that make electrons heavier are left out.", "These are the figures of the magnetic order that is given, and can change much with that order."], "caution": "The crystal's structure or ground state is in some doubt; see the notes after the results.", "values": {"plasma_frequency_eV": 2.68, "rms_fermi_velocity_1e5_m_per_s": 3.81, "resistivity_times_mean_free_path_1e-16_ohm_m2": 28.4, "lowest_plasma_frequency_eV": 1.91, "highest_plasma_frequency_eV": 3.16, "resistivity_times_mean_free_path_along_best_axis_1e-16_ohm_m2": 20.7, "resistivity_times_mean_free_path_along_worst_axis_1e-16_ohm_m2": 49.6, "spin_polarisation_of_current_percent": -21}, "structure": {"cell": {"a": 14.144, "b": 4.469, "c": 6.545, "beta": 99.4}, "sites": [["Ba", "4i", 0.1185, 0, 0.3439], ["Mg", "4i", 0.4085, 0, 0.1407], ["Al", "4i", 0.2251, 0, 0.8839]], "relaxed_in": "r²SCAN", "starting_structure": "a calculated one from the Alexandria database"}, "ground_state": {"method": "r²SCAN", "program": "dft", "energy_above_hull_meV_per_atom": 90, "magnetic_order": "ferromagnetic", "kind_of_order_is_decided_in_this_method": false}, "notes_on_the_results": {"notes": ["The plasma frequency is 3.16 eV along b, 2.81 at 7° from the normal to the bc plane and 1.91 at 7° from c, with a root mean square of 2.68.", "The resistivity times λ is 20.7 × 10⁻¹⁶ Ω m² along b, 26.9 at 12° from the normal to the bc plane and 49.6 at 12° from c, with a harmonic mean of 28.4.", "The mean plasma frequency is 1.69 eV for the majority spin and 2.08 eV for the minority spin, which add in squares. In these sums the two spins have 0.31 and 0.33 states per eV and atom, with root-mean-square velocities of 3.47 and 4.10 × 10⁵ m/s. With one relaxation time, the current's spin polarisation is 21%, in favour of the minority spin.", "The remaining notes are on the crystal's structure and ground state.", "The magnetic order is undecided, since the lowest states are too close to rank with confidence. DFT often gives a metal weak moments that the real one lacks, so this one's may not be real."]}, "run_times": {"this_property": ["r²SCAN single point with band energies, 5 runs (6 atoms, 540 k-points, spin-polarised): from 25 s (bands at 113 k-points) to 31 s (bands at 320 k-points) on 16 vCPUs, summing to 2.2 min.", "BoltzTraP2, band interpolation and Boltzmann transport, 3 runs (6 atoms, 9 bands): from 3 s (113 irreducible k-points) to 7 s (858 irreducible k-points) on 4 vCPUs (AMD EPYC), summing to 14 s.", "Together these used 36 vCPU-minutes."]}}